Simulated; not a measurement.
{"guest": "Mo", "face": "NiAl(100)", "about": "Mo in place of Al, from the face inwards. That bears on whether it gathers at the face of a growing film of NiAl, or is buried in it. The face was cut from the crystal with a = 2.88 Å, with Al outermost.", "method": "Plane-wave PAW DFT in VASP 6.6.1, with its usual datasets at 450 eV. rev-vdW-DF2 made the structures, from the proposals of the learned potential PET-MAD. RPBE, BEEF-vdW and r²SCAN+rVV10 are single points on those, with all lengths scaled to each one's own lattice. The face is an ideal one, in a small cell with no other defect, and energies are electronic unless they say otherwise. The slab is Al40Ni32, 11.5 Å thick with its lowest 24 atoms held, in a cell of 0.66 nm² by 25 Å. Its k-mesh is 3×3 for structures and 4×4 shifted for energies, which are extrapolated from a Gaussian smearing of 0.2 eV, and have a dipole correction. The slab's runs have no spin, and each state was tested for a magnet from one start in rev-vdW-DF2. Against rev-vdW-DF2's, lengths are +1.3% in RPBE, +0.7% in BEEF-vdW, -0.7% in r²SCAN+rVV10. The guest is counted from solid Mo, and the atom that it replaces from solid Al, which needn't be in equilibrium with this compound.", "search": "One Al atom was replaced in each of 3 of its planes. At each site, PET-MAD relaxed 32 starts up to 1.5 Å off the site, and DFT the lowest one or two that stayed within 2.4 Å of it and left the other atoms on theirs. Any structure in which whole planes of the film had slid was set aside, even if lower, since these values are for the unfaulted film. The guest may be lower between the atoms, on top of the face, or where a neighbour has filled the site, none of which is sought here, and nor is any barrier.", "known_errors": ["Our check against measurements, mostly quoted ones, had only lone atoms in pure metals, with no halogen and only two on a lattice site. It added the interstitials' zero-point energies. For the deepest H's energy against the enthalpy of solution in the bulk, in 14 cases (H), rev-vdW-DF2 was off by a mean 0.11 eV (24% of their mean size), and by 21% in the changes between them, which met our mark. The first figure is 42% in RPBE, 52% in BEEF-vdW and 23% in r²SCAN+rVV10. For the face's state against the deepest, beside the enthalpy of segregation, in 15 cases (C, S, Si and H), rev-vdW-DF2 was off by a mean 0.29 eV (23% of their mean size), and by 56% in the changes between them, which missed our mark. The first figure is 25% in RPBE, 25% in BEEF-vdW and 30% in r²SCAN+rVV10. Those on a lattice site were off by 0.70 eV (50%) and 0.75 eV (79%), against measurements that we had marked beforehand as weak.", "In random samples, the differences between a case's states and tops moved by a mean 0.01 eV (1% of their mean size) and at most 0.10 eV, in 174 cases, with two more k-points each way in rev-vdW-DF2. Lone atoms' formation energies then moved by a mean 0.01 eV (1% of their mean size) and at most 0.14 eV, in 171 cases. The Bader charges' grid wasn't tested.", "Our DFT code, a second code with its own datasets, differed on the energies between states and tops by a mean 0.02 eV (1% of their mean size) and at most 0.14 eV, in 122 cases, and in r²SCAN+rVV10 by a mean 0.02 eV (1% of their mean size) and at most 0.15 eV, in 122 cases. It didn't repeat the formation energies.", "On lattice sites, a larger slab moved those differences in rev-vdW-DF2 by a mean 0.11 eV (13% of their mean size) and at most 0.53 eV, in 18 cases, and the formation energies by a mean 0.09 eV (5% of their mean size) and at most 0.59 eV, in 20 cases.", "Between the atoms, a larger slab moved those differences in rev-vdW-DF2 by a mean 0.08 eV (4% of their mean size) and at most 0.37 eV, in 9 cases, and the formation energies by a mean 0.05 eV (4% of their mean size) and at most 0.20 eV, in 9 cases.", "With three times the starts, on the same potential, 1 of 119 states and 1 of 15 tops were new or over 0.05 eV lower."], "sites": [{"site_under_the_outermost_atoms_Å": 0.0, "the_guest_lies": "in the site", "formation_energy_eV": {"rev-vdW-DF2": 2.07, "RPBE": 1.9, "BEEF-vdW": 1.93, "r²SCAN+rVV10": 2.18, "range": "0.28 eV, 14% of their mean size", "signs": "agree"}, "energy_over_that_at_5.7_Å_eV": {"rev-vdW-DF2": -0.32, "RPBE": -0.4, "BEEF-vdW": -0.48, "r²SCAN+rVV10": -0.41, "range": "0.16 eV, 40% of their mean size", "signs": "agree"}, "in_rev-vdW-DF2": {"move_off_the_site_Å": 0.22, "height_over_the_clean_face's_outermost_atoms_Å": 0.22, "nearest_neighbours_Å": {"Ni": [2.63, 2.63, 2.63, 2.63], "Al": [2.74, 2.74, 2.74, 2.74, 3.07]}, "bader_charge_e": -0.16, "largest_move_of_a_film_atom_Å": 0.17, "it_and_its_neighbours_Å": "Mo 0.00 0.00 0.22; Ni 0.00 2.01 -1.47; Ni 2.02 0.00 -1.46; Ni -2.02 0.00 -1.46; Ni 0.00 -2.03 -1.46; Al 1.94 1.93 0.08; Al -1.94 1.93 0.08; Al -1.93 -1.94 0.08; Al 1.93 -1.94 0.08; Al 0.00 -0.01 -2.84"}}, {"site_under_the_outermost_atoms_Å": 2.9, "the_guest_lies": "in the site", "formation_energy_eV": {"rev-vdW-DF2": 2.16, "RPBE": 2.1, "BEEF-vdW": 2.18, "r²SCAN+rVV10": 2.42, "range": "0.32 eV, 14% of their mean size", "signs": "agree"}, "energy_over_that_at_5.7_Å_eV": {"rev-vdW-DF2": -0.23, "RPBE": -0.2, "BEEF-vdW": -0.23, "r²SCAN+rVV10": -0.17, "range": "0.06 eV, 29% of their mean size", "signs": "agree"}, "in_rev-vdW-DF2": {"move_off_the_site_Å": 0.06, "height_over_the_clean_face's_outermost_atoms_Å": -2.8, "nearest_neighbours_Å": {"Ni": [2.54, 2.54, 2.54, 2.54, 2.55, 2.55, 2.55, 2.55], "Al": [2.83, 2.83, 2.85, 2.9, 2.91, 2.91]}, "bader_charge_e": 0.3, "largest_move_of_a_film_atom_Å": 0.1, "it_and_its_neighbours_Å": "Mo 0.00 0.00 -2.80; Ni 0.02 2.05 -4.29; Ni -2.05 -0.02 -4.29; Ni -0.02 -2.05 -4.29; Ni 2.06 0.02 -4.29; Ni 2.07 0.07 -1.30; Ni -0.07 -2.07 -1.30; Ni 0.07 2.07 -1.30; Ni -2.07 -0.07 -1.30; Al -2.00 2.00 -2.82; Al 2.01 -2.00 -2.82; Al 0.00 0.00 0.05; Al 0.00 0.00 -5.70; Al -2.06 -2.06 -2.83; Al 2.06 2.06 -2.83"}}, {"site_under_the_outermost_atoms_Å": 5.7, "the_guest_lies": "in the site", "formation_energy_eV": {"rev-vdW-DF2": 2.39, "RPBE": 2.3, "BEEF-vdW": 2.41, "r²SCAN+rVV10": 2.59, "range": "0.29 eV, 12% of their mean size", "signs": "agree"}, "in_rev-vdW-DF2": {"move_off_the_site_Å": 0.02, "height_over_the_clean_face's_outermost_atoms_Å": -5.71, "nearest_neighbours_Å": {"Ni": [2.51, 2.51, 2.51, 2.51, 2.52, 2.52, 2.52, 2.52], "Al": [2.87, 2.87, 2.87, 2.87, 2.88, 2.9]}, "bader_charge_e": 0.38, "largest_move_of_a_film_atom_Å": 0.06, "it_and_its_neighbours_Å": "Mo 0.00 0.00 -5.71; Ni -2.06 0.00 -7.14; Ni 0.00 -2.06 -7.14; Ni 2.06 0.00 -7.14; Ni 0.00 2.06 -7.14; Ni 2.06 0.00 -4.26; Ni 0.00 2.06 -4.26; Ni 0.00 -2.06 -4.26; Ni -2.06 0.00 -4.26; Al -2.03 -2.03 -5.71; Al 2.03 2.03 -5.71; Al -2.03 2.03 -5.71; Al 2.03 -2.03 -5.71; Al 0.00 0.00 -2.82; Al 0.00 0.00 -8.60"}}], "doubts": ["Some of these results are doubtful; see the notes after them."], "notes_on_the_results": {"doubts": ["The clean slab may be a magnet, as its test with spin gave no usable energy."]}, "run_times": ["rev-vdW-DF2 single points on a crystal at several volumes in VASP, 3 runs (1 to 2 atoms): 353 to 381 s each on 16 vCPUs (AMD EPYC).", "RPBE single points on a crystal at several volumes in VASP, 3 runs (1 to 2 atoms): 19 to 28 s each on 16 vCPUs (AMD EPYC).", "BEEF-vdW single points on a crystal at several volumes in VASP, 3 runs (1 to 2 atoms): 347 to 420 s each on 16 vCPUs (AMD EPYC).", "r²SCAN+rVV10 single points on a crystal at several volumes in VASP, 3 runs (1 to 2 atoms): 86 to 100 s each on 16 vCPUs (AMD EPYC).", "a search with the learned potential PET-MAD, 4 runs (72 atoms): 48 to 72 s each on 16 vCPUs (AMD EPYC, Intel Xeon).", "rev-vdW-DF2 relaxation of a slab in VASP, with the learned potential PET-MAD choosing the steps, 5 runs (72 atoms): 341 to 841 s each on 16 vCPUs (AMD EPYC, Intel Xeon).", "rev-vdW-DF2 single point on a slab in VASP, with Bader's charges by critic2, 4 runs (72 atoms): 410 to 516 s each on 16 vCPUs (AMD EPYC, Intel Xeon).", "RPBE, BEEF-vdW and r²SCAN+rVV10 single points on a slab in VASP, 4 runs (72 atoms): 1,512 to 3,689 s each on 16 vCPUs (AMD EPYC, Intel Xeon).", "rev-vdW-DF2 test for spin in VASP, 4 runs (72 atoms): 2,643 to 7,651 s each on 16 vCPUs (AMD EPYC, Intel Xeon)."]}